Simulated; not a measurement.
{"formula": "SrCaSbF2", "space_group": "I4mm", "property": "Mössbauer parameters", "of": {"nucleus": "121Sb"}, "method": {"name": "r²SCAN", "program": "dft", "known_error": "In our tests its isomer shifts missed 16 measured ones by 0.5 mm/s on average, and its quadrupole couplings missed 83 measured ones of various elements, three of them Sb's, by 10% in the median."}, "notes": ["The parameters are for atoms at rest. Velocities are for the γ ray of 37.13 keV. The coupling is eQVzz, for the ground level's tabulated quadrupole moment Q of −543 mb (Stone, IAEA, INDC(NDS)-0833, 2021).", "The isomer shift is against InSb, from the density at the nucleus by a straight line that is fitted to the measured shifts of 16 sites. In our tests that line put InSb itself at +0.47 mm/s, and not at zero. How well it ranks similar crystals hasn't been tested.", "Spin–orbit coupling is left out, which can move the gradients at and beside Sb. In our tests it moved some heavy elements' by next to nothing, and Bi's in Bi₂Se₃ by over half."], "values": {"sites": {"Sb": {"isomer_shift_mm_per_s": -0.28, "quadrupole_coupling_mm_per_s": 14.81, "Vzz_1e21_V_per_m2": -33.8, "asymmetry": 0, "Vzz_axis": "along c"}}}, "structure": {"cell": {"a": 3.916, "c": 13.882}, "sites": [["Sr", "2a", 0, 0, 0], ["Ca", "2a", 0, 0, 0.3022], ["Sb", "2a", 0, 0, 0.6548], ["F", "4b", 0, 0.5, 0.3929]], "relaxed_in": "r²SCAN", "starting_structure": "a calculated one from the Alexandria database"}, "ground_state": {"method": "r²SCAN", "program": "dft", "energy_above_hull_meV_per_atom": 39, "magnetic_order": "none"}, "notes_on_the_results": {"notes": ["By Löwdin's projections, Sb's valence shell holds 1.61 s and 3.83 p electrons, of which the p orbital along the axis of Vzz holds 1.49 electrons, and the two across it 1.17 each on average. These counts move charge from anions to cations, so they compare only between sites with like neighbours, and to about 0.03 electron. In our tests such counts followed large changes of a gradient, but not always those of about 10%. In a few test crystals an s electron was worth about −19 mm/s of shift, and a p electron +1."]}, "run_times": {"this_property": ["r²SCAN single point with electric field gradients, 2 runs (5 atoms): 25 s (1,728 k-points) and 51 s (3,888 k-points) on 4 vCPUs (Intel Xeon).", "r²SCAN single point (5 atoms, 800 k-points): 18 s on 4 vCPUs (Intel Xeon).", "Together these used 6.3 vCPU-minutes."]}}